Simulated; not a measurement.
{"property": "XPS core-level shifts at a defect", "host": "wurtzite AlN", "formula": "AlN", "space_group": "P6_3mc", "defect": "C on a site of N next to Zr on a site of Al", "symbol": "C_N–Zr_Al(0)", "charge": 0, "series": ["Core-level shifts of C in wurtzite AlN", "Core-level shifts of Zr in wurtzite AlN", "Core-level shifts of the host's atoms around a guest on a site of N next to Zr on a site of Al in wurtzite AlN"], "method": "Every value is calculated by DFT, and not measured, in the plane-wave PAW program VASP 6.6.1. The cell has 160 sites, on a lattice from r²SCAN in our DFT code, with one mean-value k-point, a cutoff of 410 eV and the PAW files Al_GW, C, N and Zr_sv. The start is the lowest state of this charge in an earlier search of many sites, shapes and spins, in r²SCAN and HSE06. Its relaxation is in the meta-GGA r²SCAN, as a closed shell. That state's bonds, charges and core levels are used to choose at most three atoms, within 5.5 Å of the defect. On that structure, r²SCAN, the screened hybrid HSE06 and the GGA PBEsol give each one's binding energy as the difference of two total energies (ΔSCF), without and with a whole core hole. Its electron leaves the cell, the valence electrons relax, and the atoms and the other core electrons are held. The hole has no spin, and there is no spin–orbit coupling. Such an energy holds a constant of the PAW file, so only its shift is given, from a reference in the same supercell. Our own code aligns each cell with the perfect one by its far atoms' core levels, and takes out the potential of a charged defect's images, as Kumagai and Oba's point charges (Phys. Rev. B 89, 195205) in the crystal's calculated static permittivity. Bader charges are from critic2, with the smooth valence density summed in the whole density's basins, so they can differ from all-electron ones. The warm-ups start from neutral atoms' density, which in a charged cell draws a harmless warning from VASP's mixer (BRMIX).", "definitions": "A positive shift is to a higher binding energy. It's that between two peaks of one sample, with one Fermi level, in the limit of few defects. A defect that moves the Fermi level also moves all the peaks together, which isn't counted. A charged defect's own potential is counted, with no screening by free carriers or by a nearby defect of the other sign. The initial-state part is from the Kohn–Sham core level in the ground state, and the screening part is the rest, which is negative where the electrons screen the hole better than at the reference. The final state is the one that an SCF with a closed shell reached, and there are no satellites, widths or intensities. Few atoms lie beside a dilute defect, so a shift doesn't show that its peak could be seen. A small v is a vacancy.", "lab_check": "This method missed its lab check, whose mark was a mean miss of 25%. On 36 shifts of a host's atom with one or two known bonds changed, r²SCAN's mean miss was 0.63 eV, or 56% of the measured shifts' mean size (59% in HSE06 and 52% in PBEsol). Of the 34 that were measured at 0.3 eV or more, it gave 33 the right sign and 1 almost no shift, but it gave the smaller shift of Si–H in silicon the wrong sign. All are lines of O, C, Si, Ge or As, so no metal's line was checked, and none was measured at a lone defect in a bulk crystal. They are of the same bond at a surface, at an interface or in a film, where its strain, screening and charge differ. Our shift was too large in 13 of the 14 where our defect was charged (mostly O–H), and too small in 15 of the 22 where it was neutral. On 6 shifts between two forms of a guest, mostly in heavily doped or implanted samples, r²SCAN's mean miss was 2.55 eV (89%), with every sign right. Most of that miss is from two shifts in SiO₂ between forms of opposite charge, which it made about 2.5 times too large.", "known_error": "In our tests in r²SCAN, a cell about twice as large moved 35 shifts at 16 charged defects by a mean 0.02 eV (1.5% of their mean size) and at most 0.08, and 12 shifts at 6 neutral ones by a mean 0.04 eV (6%) and at most 0.15, at a deep defect in silicon. A cutoff of 600 eV with harder PAW files for the light elements moved 20 shifts by a mean 0.01 eV (0.7%). Like atoms' core levels in the perfect cells differ by up to 0.04 eV, and mostly by under 0.01, so a shift of under 0.1 eV means little. Searching 61 defects again, with three times the random moves, found a lower state at 7 of their 183 stable charges (4%).", "notes": ["In our tests on a few gas molecules, the frozen core of this PAW file for Al put two Al 2p shifts a mean 0.15 eV (12%) off all-electron ΔSCF's in PySCF."], "lines": [{"line": "C 1s", "atom": "C1", "which": "the defect's own C", "neighbours_in_r²SCAN": "3 Al at 1.92 Å and 1 Zr at 2.04 Å", "Bader_charge_in_r²SCAN_e": -2.6, "against": "the line of C_N(-1) in the same crystal", "shift_eV": {"r²SCAN": 0.99, "HSE06": 1.0, "PBEsol": 0.96}, "agreement_between_methods": "The three methods agree on the sign. They span 0.04 eV, or 4% of their mean size.", "parts_in_r²SCAN_eV": {"initial_state": 1.16, "screening": -0.17}, "alignment_and_images_included_in_r²SCAN_eV": 0.5, "reference_sites_in_r²SCAN": [{"neighbours": "4 Al at 1.89 to 1.91 Å", "Bader_charge_e": -2.94}]}, {"line": "Zr 3d", "atom": "Zr2", "which": "the defect's own Zr", "neighbours_in_r²SCAN": "1 C at 2.04 Å and 4 N at 2.07 to 2.92 Å", "Bader_charge_in_r²SCAN_e": 2.14, "against": "the line of Zr_Al(+1) in the same crystal", "shift_eV": {"r²SCAN": -1.44, "HSE06": -1.47, "PBEsol": -1.35}, "agreement_between_methods": "The three methods agree on the sign. They span 0.12 eV, or 8% of their mean size.", "parts_in_r²SCAN_eV": {"initial_state": -1.3, "screening": -0.14}, "alignment_and_images_included_in_r²SCAN_eV": -0.42, "reference_sites_in_r²SCAN": [{"neighbours": "5 N at 2.04 to 2.91 Å", "Bader_charge_e": 2.26}]}, {"line": "Al 2p", "atom": "Al4", "which": "the Al whose bonds the defect changes most, or one of several such, which is on or near a site of its own, 1.9 Å from the nearest part of the defect", "neighbours_in_r²SCAN": "3 N at 1.90 Å and 1 C at 1.92 Å", "Bader_charge_in_r²SCAN_e": 2.37, "against": "the line of Al in the perfect crystal", "shift_eV": {"r²SCAN": -0.59, "HSE06": -0.58, "PBEsol": -0.54}, "agreement_between_methods": "The three methods agree on the sign. They span 0.05 eV, or 9% of their mean size.", "parts_in_r²SCAN_eV": {"initial_state": -0.42, "screening": -0.17}, "alignment_and_images_included_in_r²SCAN_eV": 0.08, "reference_sites_in_r²SCAN": [{"neighbours": "4 N at 1.89 to 1.90 Å", "Bader_charge_e": 2.4}]}], "structure_in_r²SCAN": {"shape": "One C lies on a 4-fold site of N, with 3 Al at 1.92 Å and 1 Zr at 2.04 Å. One Zr lies on a 4-fold site of Al, with 1 C at 2.04 Å and 4 N at 2.07 to 2.92 Å. Those two atoms are 2.04 Å apart.", "largest_force_eV_per_Å": 0.03, "triplet_above_the_closed_shell_at_this_structure_and_k_point_eV": 3.93, "nearest_and_most_shifted_atoms": {"columns": "atom, x, y and z (Å from the defect's middle), Bader charge (e), and initial-state shift (eV; Al 2p, C 1s, N 1s and Zr 3d) from its own site in the perfect crystal, or for one of the defect's own atoms from its reference", "rows": ["C1 0.000 0.001 1.022 -2.60 +1.16", "Zr2 0.001 0.000 -1.022 +2.14 -1.30", "Al3 1.588 0.919 1.580 +2.37 -0.42", "Al4 -1.588 0.921 1.581 +2.37 -0.42", "Al5 0.000 -1.836 1.579 +2.37 -0.41", "N6 -1.718 0.996 -1.586 -2.21 +0.09", "N7 1.720 0.996 -1.586 -2.21 +0.09", "N8 0.002 -1.991 -1.585 -2.22 +0.09", "N9 0.001 0.001 -3.945 -2.40 +0.48", "Al10 0.000 0.001 3.987 +2.40 +0.02", "N11 1.582 0.915 3.484 -2.40 -0.17", "N12 -1.581 0.918 3.485 -2.40 -0.17", "N13 0.001 -1.828 3.484 -2.40 -0.16", "Al14 0.001 -1.854 -3.471 +2.40 +0.13", "Al15 1.606 0.929 -3.472 +2.40 +0.13", "Al16 -1.604 0.929 -3.473 +2.40 +0.13", "N17 -3.098 -1.789 -1.515 -2.40 +0.18", "N18 3.100 -1.791 -1.514 -2.40 +0.18", "Al19 0.002 0.004 -5.889 +2.40 +0.24"]}, "references": {"C_N(-1)": "One C lies on a 4-fold site of N, with 4 Al at 1.89 to 1.91 Å.", "Zr_Al(+1)": "One Zr lies on a 4-fold site of Al, with 5 N at 2.04 to 2.91 Å."}, "primitive_cell_Å": ["3.1071 0.0000 0.0000", "-1.5536 2.6908 0.0000", "0.0000 0.0000 4.9789"], "supercell_matrix": [[-4, 0, 0], [1, -2, 2], [2, 5, 0]], "nearest_image_Å": 12.4}, "run_times": ["r²SCAN relaxation in VASP, with core levels and a triplet's single point, 3 runs (160 atoms): 323 to 414 s each on 16 vCPUs (AMD EPYC, Intel Xeon).", "r²SCAN relaxation of the perfect cell in VASP, with core levels (160 atoms): 205 s on 16 vCPUs (AMD EPYC).", "r²SCAN single point in VASP, and its Bader charges in critic2, 4 runs (160 atoms): 245 to 312 s each on 16 vCPUs (AMD EPYC, Intel Xeon).", "r²SCAN single points without a core hole and with each, in VASP, from a semilocal warm-up, 5 runs (160 atoms): 252 to 1,265 s each on 16 vCPUs (AMD EPYC, Intel Xeon).", "HSE06 single point without a core hole, in VASP, from a semilocal warm-up, 4 runs (160 atoms): 559 to 648 s each on 16 vCPUs (AMD EPYC, Intel Xeon).", "HSE06 single point with a core hole, in VASP, from a semilocal warm-up, 7 runs (160 atoms): 383 to 729 s each on 16 vCPUs (AMD EPYC, Intel Xeon).", "PBEsol single points without a core hole and with each, in VASP, from a semilocal warm-up, 5 runs (160 atoms): 89 to 449 s each on 16 vCPUs (AMD EPYC, Intel Xeon).", "PBEsol single point without a core hole, in VASP, from a semilocal warm-up (160 atoms): 59 s on 16 vCPUs (Intel Xeon)."]}